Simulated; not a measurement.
{"formula": "YAg8Ga4", "space_group": "I4/mmm", "property": "Bader charges", "method": {"name": "r²SCAN, with Bader's analysis of the density", "program": "our DFT code", "known_error": "In our tests on over 100 crystals, our DFT code's and VASP's mean charges of an element differed by 0.01 e in the median, and by about 0.3 e at most, in perchlorates, where our DFT code's match a calculation with all the electrons."}, "notes": ["Sites are numbered by element in the order of the structure's list, and are given only where an element's atoms differ by 0.05 e or more.", "A Bader charge is not an oxidation state: in a salt it's usually smaller, and in an alloy it also counts how the atoms share the space.", "Our own script averages the atoms' charges, and gives any maximum of the density on a bond between two like atoms of a non-metal or metalloid to those atoms.", "Electrons between the atoms, as in an electride, count as an atom's unless the density has a maximum there."], "values": {"mean_charges_e": {"Y": 1.75, "Ag": -0.27, "Ga": 0.1}, "charges_of_unlike_sites_e": {"Ag1": -0.19, "Ag2": -0.34}, "mean_basin_volumes_Å3": {"Y": 16.8, "Ag": 18.8, "Ga": 15.3}}, "structure": {"cell": {"a": 9.298, "c": 5.293}, "sites": [["Y", "2a", 0, 0, 0], ["Ag", "8i", 0.3474, 0, 0], ["Ag", "8j", 0.2845, 0.5, 0], ["Ga", "8f", 0.25, 0.25, 0.25]], "relaxed_in": "r²SCAN", "starting_structure": "a calculated one from the Alexandria database"}, "ground_state": {"method": "r²SCAN", "program": "our DFT code", "energy_above_hull_meV_per_atom": 49, "magnetic_order": "none"}, "run_times": {"this_property": ["Our DFT code, r²SCAN single point with Bader charges (13 atoms, 384 k-points): 26 s on 4 vCPUs (Intel Xeon)."]}}